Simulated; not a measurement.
{"formula": "BaCuIrO6", "space_group": "C2", "property": "electric field gradients and quadrupole couplings", "method": {"name": "r²SCAN", "program": "dft", "known_error": "These runs use the DFT code's usual PAW data, as the ground state did."}, "notes": ["The gradients are for atoms at rest. Vzz is the tensor's principal value of largest size. A coupling is the size of eQVzz/h, for the isotope's tabulated quadrupole moment Q (Stone, IAEA, INDC(NDS)-0833, 2021). A site's number counts its element's sites in the structure's order.", "Spin–orbit coupling is left out, which can move the gradients at and beside Ir. In our tests it moved some heavy elements' by next to nothing, and Bi's in Bi₂Se₃ by over half.", "The gradient at Ir depends on how its open d shell is filled, which spin–orbit coupling, left out here, can change. In our tests on four salts of Fe with nearly degenerate d orbitals, the splittings were mostly 1.6 to 3 times too large.", "The remaining notes are on the crystal's structure and ground state.", "r²SCAN binds monovalent Cu in oxides too weakly against divalent Cu and the metal, by about 0.1 eV for each Cu atom in our test against measurement. So it makes Cu₂O unstable against CuO and Cu, though the real one is stable.", "The magnetic orders were compared without spin–orbit coupling, which is strong on Ir, and can change which is lowest.", "r²SCAN can choose the wrong magnetic order, or give one to a crystal that really has none."], "caution": "Some of these results are doubtful; see the notes after them.", "values": {"sites": {"Ba": {"Vzz_1e21_V_per_m2": -8.44, "asymmetry": 0.42, "isotope": "137Ba", "quadrupole_coupling_size_MHz": 48.2, "highest_NQR_line_MHz": 24.8}, "Cu": {"Vzz_1e21_V_per_m2": -15.4, "asymmetry": 0.05, "isotope": "63Cu", "quadrupole_coupling_size_MHz": 82.1, "highest_NQR_line_MHz": 41.1}, "Ir": {"Vzz_1e21_V_per_m2": 28.3, "asymmetry": 0.37, "Vzz_axis": "along b", "isotope": "191Ir", "quadrupole_coupling_size_MHz": 558, "highest_NQR_line_MHz": 285}, "O1": {"Vzz_1e21_V_per_m2": -8.98, "asymmetry": 0.44, "isotope": "17O", "quadrupole_coupling_size_MHz": 5.56, "highest_NQR_line_MHz": 1.61}, "O2": {"Vzz_1e21_V_per_m2": -7.79, "asymmetry": 0.99, "isotope": "17O", "quadrupole_coupling_size_MHz": 4.82, "highest_NQR_line_MHz": 1.28}, "O3": {"Vzz_1e21_V_per_m2": -9.65, "asymmetry": 0.9, "isotope": "17O", "quadrupole_coupling_size_MHz": 5.97, "highest_NQR_line_MHz": 1.61}}}, "structure": {"cell": {"a": 5.481, "b": 8.625, "c": 5.624, "beta": 94.76}, "sites": [["Ba", "2a", 0, 0, 0], ["Cu", "2b", 0, 0.7003, 0.5], ["Ir", "2b", 0, 0.358, 0.5], ["O", "4c", 0.1158, 0.5404, 0.6852], ["O", "4c", 0.1589, 0.2459, 0.7319], ["O", "4c", 0.1979, 0.8469, 0.661]], "relaxed_in": "r²SCAN", "starting_structure": "a calculated one from the Alexandria database"}, "ground_state": {"method": "r²SCAN", "program": "dft", "energy_above_hull_meV_per_atom": 76, "magnetic_order": "antiferromagnetic"}, "notes_on_the_results": {"notes": ["By Löwdin's projections in the DFT code, Ir's d orbitals hold 6.46 electrons, and dxy + dx²−y² − (dxz + dyz)/2 − dz² is +0.10, with z along the axis of Vzz. These counts move charge from anions to cations, so they compare only between sites with like neighbours, and to about 0.03 electron. A positive imbalance makes Vzz more positive, but uneven p orbitals, which aren't counted, often outweigh it.", "The gradient at Ir is less sure than the known error says.", "The gradients are those of the magnetic state, whose order, uneven filling of the orbitals or slight distortion can give a site a gradient or an asymmetry that the structure's symmetry forbids. Where it makes a site's atoms differ, the largest is given. Vzz runs from −7.79 to +7.77 at O2. An NQR line leaves out the hyperfine field of that order, which would split it.", "Where the asymmetry is near 1, Vzz's sign and axis say little.", "The remaining notes are on the crystal's structure and ground state.", "Without a U, the gap in r²SCAN of a compound with moments on an open d shell can be several times too narrow.", "We don't give the band gap with spin–orbit coupling, which is in doubt."]}, "run_times": {"this_property": ["r²SCAN single point with electric field gradients (18 atoms, 150 k-points, spin-polarised): 63 s on 16 vCPUs (Intel Xeon).", "r²SCAN single point (18 atoms, 150 k-points, spin-polarised): 57 s on 16 vCPUs (AMD EPYC).", "Together these used 32 vCPU-minutes."]}}